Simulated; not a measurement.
{"formula": "Cs2SnSeS2", "space_group": "C2/m", "property": "relaxed structure and formation energy", "method": {"name": "r²SCAN+rVV10", "program": "dft"}, "notes": ["A learned potential took the relaxation's first steps, and DFT finished it. No distortion of lower symmetry was looked for, except any that an order of spins or orbitals brings, so the crystal may be unstable against one.", "The values with spin–orbit coupling rest on a further run, with no atom moved. All the others leave it out.", "The hull is built from a list of measured and predicted phases of these elements, in the same method. Most of those were relaxed by a learned potential and then loosely by DFT, which in a few left the potential's cell as it was.", "A label such as Cs1 counts that element's sites, in the structure's order.", "The formation energy is relative to bcc Cs, grey Sn, trigonal Se and orthorhombic S₈.", "Our list of phases has no other structure of this formula, so none was compared.", "The gap in r²SCAN+rVV10 is typically 20 to 30% too narrow, by our tests."], "structure": {"cell": {"a": 14.285, "b": 7.308, "c": 10.319, "beta": 125.09}, "sites": [["Cs", "4i", 0.0768, 0, 0.3592], ["Cs", "4i", 0.2931, 0, 0.1697], ["Sn", "4i", 0.38, 0, 0.8115], ["Se", "4i", 0.3913, 0, 0.582], ["S", "4g", 0, 0.2516, 0], ["S", "4i", 0.201, 0, 0.7705]], "relaxed_in": "r²SCAN+rVV10", "before_relaxation": {"source": "a calculated one from the Open Quantum Materials Database", "space_group": "C2/m", "cell": {"a": 14.77, "b": 7.455, "c": 10.596, "beta": 125.59}, "sites": [["Cs", "4i", 0.0797, 0, 0.3662], ["Cs", "4i", 0.3051, 0, 0.1767], ["Sn", "4i", 0.3786, 0, 0.8164], ["Se", "4i", 0.3866, 0, 0.5873], ["S", "4g", 0, 0.2543, 0], ["S", "4i", 0.2036, 0, 0.7768]]}}, "values": {"formation_energy_eV_per_atom": -1.148, "energy_above_hull_meV_per_atom": 0, "cohesive_energy_eV_per_atom": 3.46, "band_gap_eV": 2.5, "gap_is_direct": false, "least_direct_gap_eV": 2.59, "density_g_per_cm3": 3.98, "volume_Å3_per_atom": 36.73, "magnetic_order": "none", "formation_energy_with_spin_orbit_eV_per_atom": -1.147, "band_gap_with_spin_orbit_eV": 2.48, "least_direct_gap_with_spin_orbit_eV": 2.55, "dimensions_of_bonding": 3, "is_polar": false, "nearest_neighbours_Å": {"Sn–S": 2.34, "Sn–Se": 2.46, "Cs–S": 3.38}, "neighbours": {"Cs1": "4 S (1 at 3.38, 1 at 3.54 and 2 at 3.69 Å) and 3 Se at 3.69 Å [distorted CsS₄Se₃ pentagonal bipyramid]", "Cs2": "5 S (1 at 3.53, 2 at 3.70 and 2 at 3.94 Å) and 2 Se at 3.63 and 3.69 Å [2 more S at 4.59 Å]", "Sn": "3 S (1 at 2.34 and 2 at 2.49 Å) and 1 Se at 2.46 Å [SnS₃Se tetrahedron, angles 94 to 120°]", "Se": "1 Sn at 2.46 Å and 5 Cs (1 at 3.63 and 4 at 3.69 Å)", "S1": "2 Sn at 2.49 Å (86° apart) and 4 Cs (2 at 3.69 and 2 at 3.94 Å)", "S2": "1 Sn at 2.34 Å and 5 Cs at 3.38 to 3.70 Å"}, "shortest_distances_of_other_pairs_Å": {"Sn–Sn": 3.4}, "lowest_mixture_of_other_formulas": [{"formula": "Cs2SnS3", "space_group": "C2/m", "share_of_atoms": 0.5, "formation_energy_eV_per_atom": -1.16, "structure_is_by_analogy": true}, {"formula": "Cs2SnSe2S", "space_group": "C2/m", "share_of_atoms": 0.5, "formation_energy_eV_per_atom": -1.129, "structure_is_from": "OQMD"}], "energy_above_that_mixture_meV_per_atom": -3}, "notes_on_the_results": {"notes": ["Through its 1 Se and 3 S, Sn shares an edge with 1 Sn. That count leaves out Cs.", "The relaxed crystal is itself among the listed phases, one from OQMD.", "No moments survive from a start with parallel spins.", "The band gap is indirect, from the zone-boundary point k = (1, 0, 0) to Γ. The least direct gap lies at Γ. Here k is in the reciprocal axes of the conventional cell."], "on_the_method": {"known_error": "On compounds with a large volume per atom in our tests, it missed measured formation enthalpies by 0.06 eV per atom and volumes by 1.7% on average. Its competing phases and elements may have used any of our builds. Put on one zero, their energies agreed within 0.13 meV per atom in nine of ten, but about one magnetic run in fifty ended in another state."}}, "run_times": {"relaxation_and_ground_state": ["The learned potential PET-MAD, first guess at the structure, which DFT may not use (12 atoms): 9 s on 4 vCPUs (Intel Xeon).", "r²SCAN+rVV10 single point, 2 runs (12 atoms): 11 s (18 k-points) and 24 s (24 k-points, spin-polarised) on 4 vCPUs (Intel Xeon).", "r²SCAN+rVV10 relaxation, 2 runs (12 atoms): 10 s (96 k-points, 2 steps) and 16 s (24 k-points, 8 steps) on 16 vCPUs (Intel Xeon).", "r²SCAN+rVV10 single point with band energies, 2 runs (12 atoms, 30 k-points): 7 s (bands at 21 k-points) and 13 s (bands at 65 k-points) on 16 vCPUs (Intel Xeon).", "r²SCAN+rVV10+SOC single point with band energies (12 atoms, 18 k-points, bands at 10 k-points): 13 s on 16 vCPUs (Intel Xeon).", "Together these used 19 vCPU-minutes."]}}